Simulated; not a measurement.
{"series": "Capture at the levels of v_Ge in quartz-type GeO₂", "what_changes": "the charge", "about": "These values are gathered from the members' own records, and the series may have further members that aren't given here. A pair of members is compared in the methods that have both. The methods disagree on it if two put it in opposite orders, each by more than any stated margin, and it's otherwise too close to tell if one is within that margin. Signs are counted likewise. A percentage is null where the mean size is within the margin. Agreement between methods doesn't show that they're right.", "quantities": [{"quantity": "the level above the valence band, in eV", "methods_and_checks": ["DFT, in supercells of 120 to 224 sites, with the screened hybrid HSE06, r²SCAN with 1/ε∞ of exact exchange (DD-r²SCAN), the middle-range hybrid HISS and plain r²SCAN. Each has its own band edges and its own curves, along the line between the two charges' minima. A small v is a vacancy. HSE06's levels passed their lab check, missing 55 measured ones, mostly in Si, Ge and GaN, by 0.13 eV on average (10% of the gap), while HISS's and r²SCAN's failed it. HSE06's differences within a host missed by 0.14 eV, nearly their own mean size, its only three in oxides were about 0.4 eV too shallow, and no gate oxide or silicon nitride was checked."], "members": [{"member": "(-1/-2)", "note": "-1 is never the stable charge. Its own record has further notes.", "HSE06": 3.34, "DD-r²SCAN": 4.91, "HISS": 4.3, "r²SCAN": 2.39}, {"member": "(-3/-4)", "note": "-3 is never the stable charge. Its own record has further notes.", "HSE06": 4.22, "DD-r²SCAN": 5.72, "HISS": 5.08, "r²SCAN": 3.23}], "agreement": {"margin": 0.03, "all methods": {"on_each_member's_sign": {"disagree": 0}, "on_each_pair's_order": {"disagree": 0}}, "DD-r²SCAN against HSE06": {"on_each_member's_sign": {"disagree": 0}, "on_each_pair's_order": {"disagree": 0}, "mean_difference": 1.54, "mean_absolute_difference_as_percent_of_the_mean_size": 40.6, "mean_absolute_difference_in_changes_between_members_as_percent_of_their_mean_size": 8.0}, "HISS against HSE06": {"on_each_member's_sign": {"disagree": 0}, "on_each_pair's_order": {"disagree": 0}, "mean_difference": 0.91, "mean_absolute_difference_as_percent_of_the_mean_size": 24.1, "mean_absolute_difference_in_changes_between_members_as_percent_of_their_mean_size": 11.4}, "r²SCAN against HSE06": {"on_each_member's_sign": {"disagree": 0}, "on_each_pair's_order": {"disagree": 0}, "mean_difference": -0.97, "mean_absolute_difference_as_percent_of_the_mean_size": 25.7, "mean_absolute_difference_in_changes_between_members_as_percent_of_their_mean_size": 4.5}}}, {"quantity": "the mean of the two charges' relaxation energies, in eV", "methods_and_checks": ["DFT, in supercells of 120 to 224 sites, with the screened hybrid HSE06, r²SCAN with 1/ε∞ of exact exchange (DD-r²SCAN), the middle-range hybrid HISS and plain r²SCAN. Each has its own band edges and its own curves, along the line between the two charges' minima. A small v is a vacancy. These missed their lab check: 20 in HSE06, mostly in GaN, were too large by 0.17 eV on average (53% of their mean), as an offset and not a factor, though changes within a host were good to 28%."], "members": [{"member": "(-1/-2)", "note": "-1 is never the stable charge. Its own record has further notes. HSE06's and r²SCAN's rest on an extended curve.", "HSE06": 1.95, "DD-r²SCAN": 2.13, "HISS": 2.12}, {"member": "(-3/-4)", "note": "-3 is never the stable charge. Its own record has further notes. HSE06's and r²SCAN's rest on an extended curve.", "HSE06": 1.92, "DD-r²SCAN": 2.15, "HISS": 2.15, "r²SCAN": 1.45}]}, {"quantity": "the classical barrier to capturing an electron, in eV, where the level is in the gap and the curves give one under 2.5", "methods_and_checks": ["DFT, in supercells of 120 to 224 sites, with the screened hybrid HSE06, r²SCAN with 1/ε∞ of exact exchange (DD-r²SCAN), the middle-range hybrid HISS and plain r²SCAN. Each has its own band edges and its own curves, along the line between the two charges' minima. A small v is a vacancy. These missed their lab check: half of 16 in HSE06 were 0.12 to 2.3 eV where the measured activation energy is under 0.09, so a high one doesn't show that the real capture is slow."], "members": [{"member": "(-1/-2)", "note": "-1 is never the stable charge. Its own record has further notes.", "r²SCAN": 0.02}, {"member": "(-3/-4)", "note": "-3 is never the stable charge. Its own record has further notes.", "HSE06": 0.01, "HISS": 0.03, "r²SCAN": 0.06}]}]}